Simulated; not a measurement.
{"formula": "Cs3SmEr2Se6", "space_group": "C2/m", "property": "refractive index and optical absorption", "method": {"name": "r²SCAN+rVV10 by independent particles, moved to HSE06's gap, without excitons, local fields, phonons or spin–orbit coupling", "program": "our DFT code", "known_error": "We have no test with 4f electrons held in the core, and in our tests on 54 other crystals with direct gaps over 1.2 eV, it missed the refractive index measured below the gap by 3% on average."}, "notes": ["The 4f electrons of Sm and Er are held in the core, so every transition from or to them is missing, and the real crystal can absorb light below these onsets.", "The onsets share the error of HSE06's gap. In our tests on six semiconductors with 4f electrons in the core, HSE06's gap was narrower than the measured one, mostly an edge of absorption, by 0.35 eV on average and by up to 0.6.", "Coordinates of k are in the reciprocal axes of the conventional cell.", "The remaining notes are on the crystal's structure and ground state.", "Sm and Er are calculated as trivalent, with their 4f electrons held in the core, so those moments and levels are left out. Their PAW files are pslibrary's, regenerated with an added f projector that was set by agreement with VASP.", "Sm's empty 4f level may really lie below the conduction band, and narrow the gap.", "The gap in r²SCAN+rVV10 is usually too narrow, unless a real 4f level lies inside it."], "structure": {"cell": {"a": 7.288, "b": 12.623, "c": 8.661, "beta": 106.3}, "sites": [["Cs", "2a", 0, 0, 0], ["Cs", "4g", 0, 0.3353, 0], ["Sm", "2d", 0, 0.5, 0.5], ["Er", "4h", 0, 0.1668, 0.5], ["Se", "4i", 0.2213, 0, 0.6861], ["Se", "8j", 0.2327, 0.3296, 0.687]], "relaxed_in": "r²SCAN+rVV10", "starting_structure": "a calculated one from the Alexandria database"}, "values": {"refractive_index_at_long_wavelengths": 2.29, "electronic_permittivity": 5.22, "refractive_index_at_589_nm": 2.43, "refractive_index_at_589_nm_by_polarisation": {"perpendicular to the ab plane": 2.36, "along b": 2.46, "along a": 2.46}, "birefringence_at_long_wavelengths": 0.071, "birefringence_at_589_nm": 0.1, "abbe_number": 11, "onset_of_direct_absorption_at_1_per_μm_eV": 3.3, "onset_above_band_gap_eV": 0.74, "onset_of_direct_absorption_at_10_per_μm_eV": 3.39, "direct_absorption_at_589_nm_per_μm": 0, "efficiency_of_an_ideal_solar_cell_0.5_μm_thick_by_direct_absorption_percent": 1.8}, "ground_state": {"method": "r²SCAN+rVV10", "program": "our DFT code", "energy_above_hull_meV_per_atom": 2, "magnetic_order_without_4f_moments": "none"}, "notes_on_the_results": {"notes": ["Every transition is moved up by 0.52 eV, which makes the least direct gap 3.03 eV, as in HSE06. The band gap in HSE06 is 2.56 eV, and without phonons nothing is absorbed between the two.", "The transition across r²SCAN+rVV10's least direct gap, at a point near k = (0.5, 0.39, −0.5), is weak: its Kane energy 2|p|²/m is 0.01 eV, as a mean over polarisations. The first transition at that point whose mean Kane energy is 1 eV or more lies 0.33 eV higher.", "The polarisations' onsets lie close together: their spread, from where one reaches 1 per μm to where all do, is 0.01 eV.", "Up to 10 eV, the mean ε₂, smoothed by 0.1 eV, has peaks of 7.2 at 4.1 eV and 8.5 at 7.1 eV.", "Sunlight (AM1.5G) offers 5.5 mA/cm² above the band gap of 2.56 eV, of which a film 500 nm thick on a mirror, with no reflection at its front, absorbs 0.9 by direct transitions. With only the radiative loss of a perfect absorber with that gap, a film's efficiency would be 1.8%. With so indirect a gap a real film also absorbs with a phonon's help, as silicon does, and could be far more efficient."]}, "run_times": {"this_property": ["Our DFT code, HSE06 single point with band energies (12 atoms, 30 k-points, bands at 5 k-points): 6.0 min on 16 vCPUs (Intel Xeon).", "Our DFT code, r²SCAN+rVV10 single point with independent-particle optics (12 atoms, 48 k-points, 160 bands, k·p interpolation between the k-points): 2.5 min on 4 vCPUs (Intel Xeon).", "Our DFT code, r²SCAN+rVV10 single point with independent-particle optics (12 atoms, 48 k-points, 1 k-point for the optics, 43 empty bands): 72 s on 4 vCPUs (Intel Xeon).", "Together these used 1.8 vCPU-hours."]}}